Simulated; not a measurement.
{"material": "amorphous Sb₁₉Ge₁₆S₄₃Te₂₂", "nominal_atomic_percent": {"Ge": 16.0, "S": 43.0, "Sb": 19.0, "Te": 22.0}, "how_its_cells_were_made": "A learned potential (a NEP) cooled 6 melts of about 100 atoms (starting temperature 1200 K) at 0.7 K/ps, under 0.3 GPa, and another, PET-MAD, annealed them. VASP, in r²SCAN+rVV10 without spin, then relaxed each glass's atoms and volume at 0 K. The melts were cooled under a load, which was chosen to bring six trial glasses near their measured densities. So fast a quench leaves more disorder than a real glass has, and the composition may really crystallise or unmix.", "cells": 6, "density": {"method": "The volume that VASP's r²SCAN+rVV10 gave after the learned potential's quench.", "known_error": "It was about 4% under the measured density in 32 chalcogenide glasses and films.", "g_per_cm3": 4.18}, "thermal_conductivity": {"method": "Calculated by the harmonic theory of Allen and Feldman, in r²SCAN+rVV10 without spin, by our plane-wave PAW DFT code. That relaxed each cell's atoms again at its volume, to 0.003 eV/Å, and found its force constants by perturbation theory, at 300 eV and Γ. They were interpolated to 4×4×4 wavevectors, with the long-ranged forces of the Born charges. A mode's diffusivity sums its couplings to the others by the heat flux, and we gave that sum's delta function a Gaussian's standard deviation of 0.44 to 0.47 meV, which is four spacings of the lower half of the modes. The modes have Bose–Einstein statistics, and the structure is frozen at every temperature. Anharmonicity, the long free paths of sound waves, any electrons' heat and a film's interfaces are left out.", "known_error": "It usually reads low, and it failed its check on changes. For about 35 chalcogenide glasses and films at room temperature, it gave a median of about 0.75 of the measured value, and 0.6 to 1.15 for eight in ten. Most bulk selenides read about 0.7, as did Ge₂Sb₂Te₅, the best-measured film, while one laboratory's films and two Te-rich glasses mostly read high. It followed the changes among bulk Ge–Ga–Se glasses, but among like tellurides it did worse than assuming none. Other temperatures are unchecked, and many such glasses soften or crystallise below 600 K.", "numerical_tests": "In tests on about ten chalcogenide cells, another k-point moved the value at 300 K by up to 4%, and the recommended 500 eV by about 1% at most. Leaving out the Born charges' forces lowered it by 2 to 6%. VASP's force constants, with our own sum, gave 7% more in one cell. Twice the atoms moved GeSe₂'s by −1 ± 3%.", "at_300_k_w_per_m_k": 0.148, "its_standard_error_over_the_cells": 0.004, "by_cell_at_300_k_w_per_m_k": {"1": 0.155, "2": 0.145, "3": 0.144, "4": 0.154, "5": 0.132, "6": 0.157}, "thermal_diffusivity_at_300_k_mm2_per_s": 0.117, "by_temperature_w_per_m_k": {"100 K": 0.129, "150 K": 0.139, "200 K": 0.144, "250 K": 0.146, "300 K": 0.148, "400 K": 0.149, "500 K": 0.15, "600 K": 0.151}}, "minimum_thermal_conductivity": {"method": "Cahill and Pohl's formula, for comparison, with the speeds of sound from Voigt's averages of VASP's r²SCAN+rVV10 elastic constants. For those a learned potential proposed how the ions follow a strain.", "known_error": "It reads high. For about 35 chalcogenides, the value at 300 K was a median 1.3 times the measured one, and 1.1 to 2.1 for eight in ten. Such cells' Young's moduli average about 14% under the measured ones, so the speeds are probably a little low.", "longitudinal_and_transverse_speeds_km_per_s": [2.39, 1.32], "at_300_k_w_per_m_k": 0.28, "at_high_temperature_w_per_m_k": 0.29}, "thermodynamics": {"method": "Our harmonic sums over the same r²SCAN+rVV10 modes of our DFT code, at constant volume.", "known_error": "They weren't checked against measurements. They leave out anharmonicity, expansion, the glass transition and the configurational entropy.", "heat_capacity_j_per_g_k": {"100 K": 0.208, "150 K": 0.253, "200 K": 0.278, "250 K": 0.292, "300 K": 0.302, "400 K": 0.311, "500 K": 0.316, "600 K": 0.319}, "vibrational_entropy_at_300_k_j_per_k_and_mole_of_atoms": 38.6, "zero_point_energy_mev_per_atom": 31.6}, "vibrations": {"method": "Our sums over the same harmonic r²SCAN+rVV10 modes and Allen–Feldman diffusivities of our DFT code, with the cells pooled. A participation ratio is 1 where all atoms share a mode's energy equally.", "known_error": "They weren't checked against measurements. In four cells of various glasses, VASP's wavenumbers agreed within about 5 cm⁻¹ (root mean square). So small a cell describes the lowest band poorly, and overstates a localised mode's participation ratio.", "columns": ["per cent of the modes", "their mean diffusivity in mm²/s", "per cent of the conductivity at 300 K", "their mean participation ratio at Γ", "per cent of the infrared intensity at Γ, by the Born charges of every cell"], "by_wavenumber_per_cm": {"0 to 50": [15.2, 0.307, 43.1, 0.35, 2.4], "50 to 100": [22.3, 0.156, 31.7, 0.36, 6.4], "100 to 150": [17.0, 0.082, 12.3, 0.28, 11.1], "150 to 200": [14.1, 0.05, 6.1, 0.19, 9.9], "200 to 250": [3.6, 0.013, 0.4, 0.05, 5.4], "250 to 300": [6.6, 0.036, 1.9, 0.07, 21.4], "300 to 350": [8.2, 0.028, 1.8, 0.08, 16.2], "350 to 400": [9.4, 0.033, 2.2, 0.11, 20.8], "400 to 450": [3.6, 0.019, 0.5, 0.08, 6.5]}}, "dielectric_response": {"method": "Perturbation theory in r²SCAN+rVV10 by our DFT code, on one shifted k-point, with the ions' part from the harmonic modes at Γ. One soft mode can dominate that part in a cell, so these are medians over every cell.", "known_error": "These weren't checked against measurements, and defect levels in a quenched cell's gap can inflate them. In 99 chalcogenide cells the electronic constant was a median 6% above that of a method in VASP, and the static one 9%. In every cell, the program warned that the k-points may be too few for this response.", "electronic_dielectric_constant": 8.76, "static_dielectric_constant": 17.5, "mean_born_charges_e": {"Ge": 2.71, "S": -1.78, "Sb": 2.84, "Te": -0.86}}, "run_times": ["r²SCAN+rVV10 relaxation, perturbation theory with a field and Allen–Feldman sums in our DFT code, 6 runs (98 to 102 atoms): 704 to 983 s each on 16 vCPUs (AMD EPYC)."]}